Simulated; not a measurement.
{"formula": "La2YbSnO6", "space_group": "R-3", "property": "refractive index and optical absorption", "method": {"name": "r²SCAN by independent particles, moved to HSE06's gap, without excitons, local fields, phonons or spin–orbit coupling", "program": "dft", "known_error": "We have no test on compounds of ytterbium, and in our tests on 54 other crystals with direct gaps over 1.2 eV, it missed the refractive index measured below the gap by 3% on average."}, "notes": ["The onsets share the error of HSE06's gap. In our tests on two compounds of divalent ytterbium, HSE06's gap without spin–orbit coupling was 0.3 and 0.85 eV narrower than the measured one.", "HSE06 puts ytterbium's filled 4f levels too high, so a gap that starts from them is too narrow, and far too narrow with the coupling.", "The remaining notes are on the crystal's structure and ground state.", "r²SCAN binds trivalent Yb too weakly, by about 0.6 eV for each Yb atom beyond its usual error, and divalent YbCl₂ by 0.4, in our tests against measurement.", "r²SCAN puts ytterbium's filled 4f states too high, so the real gap may be much wider than r²SCAN's.", "With spin–orbit coupling a gap in r²SCAN is usually too narrow, so it needn't be nearer the real one than the gap without."], "caution": "Some of these results are doubtful; see the notes after them.", "structure": {"cell": {"a": 5.966, "c": 14.16}, "sites": [["La", "6c", 0, 0, 0.2623], ["Yb", "3a", 0, 0, 0], ["Sn", "3b", 0, 0, 0.5], ["O", "18f", 0.0302, 0.4113, 0.2519]], "relaxed_in": "r²SCAN", "starting_structure": "a calculated one from the Alexandria database"}, "values": {"refractive_index_at_long_wavelengths": 2.31, "electronic_permittivity": 5.35, "refractive_index_at_589_nm": 3.24, "refractive_index_at_589_nm_by_polarisation": {"across c": 3.36, "along c": 2.98}, "birefringence_at_long_wavelengths": 0.056, "birefringence_at_589_nm": 0.377, "abbe_number": null, "onset_of_direct_absorption_at_1_per_μm_eV": 1.55, "onset_above_band_gap_eV": 0.06, "onset_of_direct_absorption_at_10_per_μm_eV": 2.0, "direct_absorption_at_589_nm_per_μm": 33, "efficiency_of_an_ideal_solar_cell_0.5_μm_thick_by_direct_absorption_percent": 28.6}, "ground_state": {"method": "r²SCAN", "program": "dft", "energy_above_hull_meV_per_atom": 109, "magnetic_order": "none"}, "notes_on_the_results": {"notes": ["The shift to HSE06's gap, of 1.16 eV, is probably set by d or f levels. It would then be false for the other transitions, and this spectrum far from the real one.", "Every transition is moved up by 1.16 eV, which makes the least direct gap 1.51 eV, as in HSE06. The band gap in HSE06 is 1.49 eV, and without phonons nothing is absorbed between the two.", "The transition across r²SCAN's least direct gap, at Γ, is weak: its Kane energy 2|p|²/m is 0.09 eV, as a mean over polarisations (0.08 across c and 0.12 along c). That is summed over the 3 transitions within about 0.03 eV of the lowest. No transition at that point up to 3.0 eV higher has a mean Kane energy of 1 eV.", "The polarisations' onsets lie close together: their spread, from where one reaches 1 per μm to where all do, is 0.05 eV.", "Up to 9 eV, the mean ε₂, smoothed by 0.1 eV, has peaks of 7.2 at 2.1 eV and 1.8 at 3.2 eV.", "Light of 589 nm lies above the direct gap, so the index there is the real part of a complex one, which we haven't tested and which can change fast with the wavelength. The mean index doesn't rise from 656 nm to 486, where it is 2.94 and 1.97, so it has no Abbe number.", "Sunlight (AM1.5G) offers 29.4 mA/cm² above the band gap of 1.49 eV, of which a film 500 nm thick on a mirror, with no reflection at its front, absorbs 26.2. With only the radiative loss of a perfect absorber with that gap, a film's efficiency would be 28.6%. That is as uncertain as the absorption near the edge.", "The shift exceeds the gap that it corrects, so the strength of the absorption near the edge is uncertain. r²SCAN misplaces the f levels of La and Yb, so the transitions from or to them are unreliable.", "Spin–orbit coupling, which is left out, narrows the least direct gap by 0.50 eV, and may move the onsets by as much. A solar cell's efficiency could be far from this one.", "The remaining notes are on the crystal's structure and ground state.", "Spin–orbit coupling takes the ground state's density of states at the Fermi level from 0.00 to 0.67 per eV per atom."]}, "run_times": {"this_property": ["HSE06 single point with band energies (10 atoms, 5×5×5 k-mesh, bands at 5 k-points): 2.2 min on 16 vCPUs (Intel Xeon).", "r²SCAN single point with independent-particle optics (10 atoms, 6×6×6 k-mesh, 109 bands, k·p interpolation between the k-points): 73 s on 4 vCPUs (Intel Xeon).", "r²SCAN single point with independent-particle optics (10 atoms, 6×6×6 k-mesh, 1 k-point for the optics, 42 empty bands): 43 s on 4 vCPUs (Intel Xeon).", "Together these used 44 vCPU-minutes."]}}